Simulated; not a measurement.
{"formula": "WNi2Rh6", "space_group": "C2/m", "property": "band gap", "method": {"name": "HSE06, without phonons or spin–orbit coupling", "program": "dft", "known_error": "In our tests HSE06 closed several narrow gaps, of up to 0.3 eV, and an optical one of 0.75 eV. A zero can also be false where the real crystal has a lower symmetry."}, "caution": "The crystal's structure or ground state is in some doubt; see the notes after the results.", "structure": {"cell": {"a": 8.348, "b": 3.774, "c": 7.936, "beta": 107.37}, "sites": [["W", "2a", 0, 0, 0], ["Ni", "4i", 0.3337, 0, 0.7795], ["Rh", "4i", 0.0047, 0, 0.3277], ["Rh", "4i", 0.336, 0, 0.1123], ["Rh", "4i", 0.335, 0, 0.448]], "relaxed_in": "r²SCAN", "starting_structure": "a calculated one from the Alexandria database"}, "values": {"band_gap_eV": 0.0}, "ground_state": {"method": "r²SCAN", "program": "dft", "energy_above_hull_meV_per_atom": 49, "band_gap_eV": 0.0, "band_gap_with_spin_orbit_eV": 0.0, "magnetic_order": "ferromagnetic", "kind_of_order_is_decided_in_this_method": false}, "notes_on_the_results": {"notes": ["Neither spin has a gap at the Fermi level in HSE06.", "The remaining notes are on the crystal's structure and ground state.", "The magnetic order is undecided, since the lowest states are too close to rank with confidence. DFT often gives a metal weak moments that the real one lacks, so this one's may not be real."]}, "run_times": {"this_property": ["HSE06 single point with band energies (9 atoms, 144 k-points, bands at 14 k-points, spin-polarised): 88 s on 16 vCPUs (AMD EPYC).", "HSE06 single point (9 atoms, 144 k-points, spin-polarised): 51 s on 16 vCPUs (AMD EPYC).", "Together these used 37 vCPU-minutes."]}}